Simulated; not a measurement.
{"formula": "Mg2ZrSn", "space_group": "P4/mmm", "property": "magnetic moments under pressure", "method": {"name": "r²SCAN, from cells of slightly less and more volume with the shape and atoms relaxed, at 0 K", "program": "dft", "known_error": "In our tests of r²SCAN on three strongly magnetic metals, the net moment's fall with pressure was within 12% of the measured one in two of them, but three times too small in YFe₂, and in 29 crystals whose d ln m/d ln V was 1 or more, another meta-GGA found no magnetic order in half, and typically differed by a factor of two in the rest."}, "notes": ["The values leave out spin–orbit coupling."], "caution": "The crystal's structure or ground state is in some doubt; see the notes after the results.", "values": {"log_moment_slope_with_log_volume": 8.66, "hydrostatic_bulk_modulus_GPa": 72.7}, "structure": {"cell": {"a": 4.339, "c": 4.51}, "sites": [["Mg", "2e", 0, 0.5, 0.5], ["Zr", "1a", 0, 0, 0], ["Sn", "1c", 0.5, 0.5, 0]], "relaxed_in": "r²SCAN", "starting_structure": "a calculated one from the Alexandria database"}, "ground_state": {"method": "r²SCAN", "program": "dft", "energy_above_hull_meV_per_atom": 18, "magnetic_order": "antiferromagnetic", "kind_of_order_is_decided_in_this_method": false}, "notes_on_the_results": {"notes": ["With 2% less and more volume (steps of 0.02 in ln V), and the shape and atoms relaxed, in the same magnetic order, the pressure changes by +1.51 and −1.40 GPa, which is a bulk modulus of 72.7 GPa. Each 1% of volume changes a by 0.30% and c by 0.40%.", "The integral of the spin density's size, which is 0.14 μB per atom, changes by −18.62% when squeezed and by +16.03% when stretched, so d ln m/d ln V is 8.66.", "The remaining notes are on the crystal's structure and ground state.", "The magnetic order is undecided, since the lowest states are too close to rank with confidence. Only some starts reach its moments, and DFT often gives such a metal moments that the real one lacks, so this one's may not be real."]}, "run_times": {"this_property": ["r²SCAN relaxation in a fixed cell, 6 runs (8 atoms, 512 k-points, spin-polarised, 1 step): 7 to 24 s each on 16 vCPUs, summing to 88 s."]}}